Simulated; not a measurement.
{"formula": "Zr3Ni8Zn", "space_group": "R3m", "property": "orbital make-up of the electronic states", "method": {"name": "r²SCAN, with Löwdin's projections of the states", "program": "our DFT code", "known_error": "In our tests on 61 crystals, our DFT code and VASP agreed within 0.05 eV on a centre and 1 point on a share nine times in ten, but another choice of orbitals often changes a share by 10 to 60% of itself, and typically moves a centre by 0.1 eV, or by 0.3 for an early metal's d and 0.7 for a metal's p."}, "notes": ["Our DFT code projects the states on free atoms' orbitals, made orthogonal by Löwdin's method, and our own script averages over energy, so counts and shares are approximate.", "A shell's centre is the mean energy of the middle 80% of its filled states, over all its element's atoms, and its marks are the means around their 10% and 90% points. Its count includes its share of the bonds, so a formally empty shell has one too.", "In our tests against measurement (in arXiv:1505.05245 and arXiv:2007.11150), r²SCAN put the d states of Zn and Cd 1.6 to 3.2 eV too high.", "Energies are from the Fermi level, and states are counted down to −12 eV, or −17 for Zr 4d and Zn 3d. A shell may have gaps between its marks, so its centre is a mean and needn't be a level. Weight in a distant band can pull a mark far out, and the centre too.", "Densities of states are of both spins, and are converged to about 5%, except beside narrow peaks and in dips. Those at the Fermi level are averaged over about 0.1 eV, so beside a steep edge they take in its tail.", "The rest of the states lies in shells that aren't named, such as most elements' outer s, or in no orbital, as between the atoms. Most metals' empty p shells aren't projected on, so their neighbours' counts and shares take in part of that weight."], "structure": {"cell": {"a": 4.814, "c": 23.705}, "sites": [["Zr", "3a", 0, 0, 0], ["Zr", "3a", 0, 0, 0.1278], ["Zr", "3a", 0, 0, 0.5166], ["Ni", "3a", 0, 0, 0.3184], ["Ni", "3a", 0, 0, 0.8187], ["Ni", "9b", 0.166, 0.834, 0.4026], ["Ni", "9b", 0.1685, 0.8315, 0.9023], ["Zn", "3a", 0, 0, 0.6385]], "relaxed_in": "r²SCAN", "starting_structure": "a calculated one from the Alexandria database"}, "values": {"filled_shells": {"Zr 4d": {"electrons_per_atom": 3.2, "centre_eV": -2.81, "lower_mark_eV": -5.0, "upper_mark_eV": -0.6}, "Ni 3d": {"electrons_per_atom": 8.8, "centre_eV": -2.24, "lower_mark_eV": -3.8, "upper_mark_eV": -0.8}, "Zn 3d": {"electrons_per_atom": 9.9, "centre_eV": -7.52, "lower_mark_eV": -7.6, "upper_mark_eV": -7.3}}, "states_at_the_fermi_level_per_eV_per_atom": 0.63, "mean_states_per_eV_per_atom_in_ranges_from_the_fermi_level": {"−1.5 to 0 eV": 1.43, "−0.3 to 0 eV": 0.72, "0 to 0.3 eV": 0.72, "0 to 1.5 eV": 0.79}, "shares_at_the_fermi_level_percent": {"Ni 3d": 62, "Zr 4d": 20, "the rest": 18}, "states_at_the_fermi_level_per_eV_per_atom_of_its_element": {"Zr 4d": 0.51, "Ni 3d": 0.58, "Zn 3d": 0.007}}, "ground_state": {"method": "r²SCAN", "program": "our DFT code", "energy_above_hull_meV_per_atom": 24, "magnetic_order": "none"}, "notes_on_the_results": {"notes": ["Within 1.5 eV of the Fermi level the density of states, per eV and atom and averaged over about 0.1 eV, is highest (2.81) at −1.35 eV. Within 1.5 eV of the Fermi level it is lowest (0.47) at the upper end of that range."]}, "run_times": {"this_property": ["Our DFT code, r²SCAN single point with density of states (12 atoms, 9×9×9 k-mesh, 16×16×16 k-mesh for the density of states): 99 s on 16 vCPUs (Intel Xeon)."]}}